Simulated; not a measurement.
{"title": "Diffusion of Ca through Ti₅Si₃, by Ti vacancies", "series": ["Ca in silicides, on a metal's site", "Guests in Ti₅Si₃, on the Ti site"], "method": "Plane-wave PAW DFT in our DFT code, in a neutral periodic cell of the ideal crystal, of fixed size, at 0 K, with no zero-point energy or spin–orbit coupling. The learned potential PET-OMat-S 1.0 proposed starting structures, and gives none of the values. r²SCAN relaxed them with quicker settings: a 2×2×2 k-mesh, a smearing of 0.2 eV, coarser grids, larger cores for a host's late metals, and plane waves that fade out around 390 eV. r²SCAN's energies are single points at those structures, on a 5×5×5 mesh (interpolated from a coarser one) with that cutoff at 390 eV and a search for lower electronic and magnetic states, and are extrapolated from a smearing of 0.1 eV to none. PBEsol, RPBE and optB86b-vdW gave single points on the coarse mesh, with spin only where r²SCAN has moments and with those structures stretched to each one's own lattice, and take r²SCAN's correction for the mesh.", "search": "The potential found 25 forms and tried 99 paths between them. r²SCAN then made 17 relaxations, screened the saddles that could matter by single points, and made 7 climbing-image elastic bands, from bent starts. No saddle's vibrations were calculated. The search allows one vacancy, within 5.7 Å of the guest, and at most one host atom on a wrong site, so it leaves out clusters of vacancies. This is diffusion through the perfect lattice, while in a real film grain boundaries are often much faster.", "definitions": "The migration barrier is the highest saddle of the lowest path found on which the guest can travel without end, over the defect's lowest form. The pair has to travel as a whole, so the vacancy must also get round the guest, or leave it and come back. A binding energy is positive where the two attract. The activation energies are the highest saddle over the lone guest on its site, with and without the cost of making the vacancy, and hold at low temperature while few guests are paired. But where a vacancy costs less than the binding energy, most guests on these sites are paired in equilibrium, so the one with equilibrium vacancies counts from the pair, and equals the migration barrier. Clusters aren't allowed for. A guest that prefers another sort of site has to pay that difference too. A removed host atom goes to a reservoir at either of two limits. Each is where the host meets that pure element (hexagonal close-packed Ti; diamond-cubic Si) or, if that comes first, where the other element's vacancies cost nothing. Each method has its own limits, which are named as in r²SCAN. These are outer bounds, which ignore antisites, the host's other compounds and any that the guest would form. A relaxation volume is by how much the defect would swell the crystal at a fixed shape (which the bulk modulus also assumes), and directions are on the conventional cell's three axes.", "known_errors": "Against measurements, the main method's activation energies with equilibrium vacancies, taken at a pure element's chemical potential or midway between the two and not at these records' narrower limits, were 51% off on average (2.25 eV, and at worst 101% too high, for Mo in MoSi₂) for 10 cases in TiC, ZrC, NbC, NiAl, MoSi₂, TiSi₂, CoSi₂ and TiN, and 9 were too high. That misses our mark for the values. The other functionals erred alike. The cell's size and the search's limits explain a part. The rest, which wasn't tested, is probably that real samples are off stoichiometry, and diffuse by clusters of defects or along boundaries. So diffusion in a real film may be many decades faster. The barrier wasn't checked apart from the other terms. In tests, a final mesh 1.6 times as dense moved 9 barriers by 0.01 eV on average (0.4% of their size, and 0.03 eV at most), and 21 vacancies' formation energies by 0.03 eV on average (1.4% of their size, and 0.13 eV at most). Cells of twice the size moved 14 barriers by 0.09 eV on average (3.0% of their size, and 0.39 eV at most), and 12 vacancies' formation energies by 0.07 eV on average (2.3% of their size, and 0.29 eV at most). VASP in our DFT code's place moved 7 barriers by 0.01 eV on average (0.3% of their size, and 0.02 eV at most), and 4 vacancies' formation energies by 0.01 eV on average (0.3% of their size, and 0.02 eV at most). The search can miss a lower path or form. Of 53 routes that a test searched again, twice as hard and with other potentials, 4 ended with a saddle or a resting form over 0.1 eV lower, and 2 with one that much higher, by up to 23% of the barrier. Binding energies are less sure in proportion. The denser mesh moved 7 of them by 0.03 eV on average (9% of their size, and 0.06 eV at most), and the larger cells moved 10 by 0.04 eV (10%, and 0.14 eV at most).", "doubts": ["Some of these results are doubtful; see the notes after them."], "host": {"name": "Ti₅Si₃", "structure": "Mn₅Si₃ type", "space_group": "P6_3/mcm (193)", "r²SCAN lattice constants, Å": [7.444, 7.444, 5.113], "r²SCAN bulk modulus, GPa": 148, "supercell": "144 sites, at least 12.89 Å from their images", "formation energy, eV per atom": {"r²SCAN": -0.81, "PBEsol": -0.84, "RPBE": -0.75, "optB86b-vdW": -0.78}, "r²SCAN chemical potentials, in eV from the pure elements'": {"Ti-rich": {"Ti": 0.0, "Si": -2.17}, "Si-rich": {"Ti": -1.3, "Si": 0.0}}}, "values": {"migration barrier, eV": {"r²SCAN": 2.93, "PBEsol": 2.79, "RPBE": 2.63, "optB86b-vdW": 2.75}, "vacancy's formation energy, eV": {"against pure Ti": {"r²SCAN": 2.87, "PBEsol": 3.0, "RPBE": 2.67, "optB86b-vdW": 2.82}, "Ti-rich": {"r²SCAN": 2.87, "PBEsol": 3.0, "RPBE": 2.67, "optB86b-vdW": 2.82}, "Si-rich": {"r²SCAN": 1.56, "PBEsol": 1.66, "RPBE": 1.47, "optB86b-vdW": 1.58}}, "activation energy with equilibrium vacancies, eV": {"Ti-rich": {"r²SCAN": 5.65, "PBEsol": 5.68, "RPBE": 5.18, "optB86b-vdW": 5.46}, "Si-rich": {"r²SCAN": 4.35, "PBEsol": 4.33, "RPBE": 3.98, "optB86b-vdW": 4.22}}, "binding energy of the lowest pair, eV": {"r²SCAN": 0.14, "PBEsol": 0.12, "RPBE": 0.12, "optB86b-vdW": 0.11}, "activation energy at a fixed concentration of vacancies, eV": {"r²SCAN": 2.78, "PBEsol": 2.67, "RPBE": 2.51, "optB86b-vdW": 2.64}, "the path's highest hop that moves the guest": {"in which": "the guest moves 2.68 Å", "its top over the lowest pair, eV": {"r²SCAN": 1.22, "PBEsol": 1.16, "RPBE": 1.15, "optB86b-vdW": 1.16}}, "directions": "That barrier is for travel along [0 0 1] or any equivalent. A vacancy that goes further than 5.7 Å from the guest wasn't tried, and might open more directions at that barrier.", "migration barrier in all three dimensions (an upper bound), eV": {"r²SCAN": 4.0, "PBEsol": 3.89, "RPBE": 3.74, "optB86b-vdW": 3.82}, "agreement": "r²SCAN, PBEsol, RPBE and optB86b-vdW put the migration barrier from 2.63 to 2.93 eV, a spread of 10% of r²SCAN's value."}, "rates": {"about": "Each is log₁₀ of a rate in s⁻¹, as ν exp(−E/kT) with that functional's energy. ν is 5.5 THz, the frequency in a sine-shaped well of the limiting hop's r²SCAN height, length and mass. That leaves out the entropy and the number of equivalent hops, which can add two or more decades, and an error of 0.1 eV is 0.75 decades at 400 °C.", "one pair's passages over the highest saddle": {"100 °C": {"r²SCAN": -26.8, "PBEsol": -24.9, "RPBE": -22.8, "optB86b-vdW": -24.4}, "400 °C": {"r²SCAN": -9.2, "PBEsol": -8.1, "RPBE": -7.0, "optB86b-vdW": -7.8}, "800 °C": {"r²SCAN": -1.0, "PBEsol": -0.4, "RPBE": 0.4, "optB86b-vdW": -0.2}}}, "the lowest form, in r²SCAN": {"form": "The guest is on a site of Ti, 0.19 Å from its centre. Empty site: Ti (3.2 Å from the guest).", "guest's nearest atoms' distances, Å": {"Si": [2.69, 2.7, 2.92, 2.92, 2.96], "Ti": [3.13, 3.16, 3.17, 3.18, 3.2, 3.21, 3.24, 3.24, 3.26]}, "guest's moment, μB": 0.01, "relaxation volume, Å³": 7.2, "atoms around the guest (x y z from it, Å)": "Si -2.43 -1.17 -0.06; Si 2.23 1.52 -0.08; Si 0.57 -1.10 2.64; Si 1.42 -2.56 -0.02; Si 0.60 -1.08 -2.69; Ti 0.12 3.13 -0.05; Ti 0.99 1.48 2.62; Ti -2.82 1.44 -0.05; Ti -1.83 -0.19 2.59; Ti 2.87 -0.73 -1.21; Ti 1.03 1.46 -2.67; Ti -1.82 -0.17 -2.68; Ti -0.87 -2.86 1.25; Ti -0.85 -2.85 -1.34"}, "the highest saddle, in r²SCAN": {"on a hop in which": "an atom of Ti moves 3.04 Å", "that atom's nearest atoms' distances, Å": {"Si": [2.37, 2.41, 2.42], "Ti": [2.63, 2.72]}, "guest's nearest atoms' distances, Å": {"Si": [2.69, 2.72, 2.88, 2.94, 3.06], "Ti": [3.06, 3.14, 3.14, 3.25, 3.26, 3.31, 3.31, 3.33, 3.4]}, "guest's moment, μB": 0.0, "relaxation volume, Å³": 14.4, "atoms around the guest (x y z from it, Å)": "Si -2.35 -1.29 0.31; Si 2.28 1.46 0.13; Si 0.93 -1.14 -2.47; Si 1.55 -2.50 0.10; Ti -2.70 1.43 0.19; Si 0.72 -1.10 2.77; Ti 1.15 1.46 -2.53; Ti 0.25 3.13 0.13; Ti -0.77 -2.93 -1.18; Ti -1.69 -0.18 2.78; Ti 1.14 1.44 2.75; Ti -0.70 -2.90 1.43; Ti 3.05 -0.72 -1.14; Ti 2.99 -0.73 1.43"}, "path": {"about": "Energies here are r²SCAN's with the quicker settings, over form A, which is the lowest with the final ones. These hops can be repeated without end, and each round advances the guest by 2.56 Å along [0 0 1] on average.", "forms": {"A": {"energy, eV": 0.0, "form": "The guest is on a site of Ti, 0.19 Å from its centre. Empty site: Ti (3.2 Å from the guest)."}, "B": {"energy, eV": 0.06, "form": "The guest is on a site of Ti, 0.2 Å from its centre. Empty site: Ti (4.8 Å from the guest)."}, "C": {"energy, eV": 0.56, "form": "The guest is on a site of Ti, 0.34 Å from its centre. Empty site: Ti (2.9 Å from the guest)."}}, "hops": [{"from": "A", "to": "B", "in which": "an atom of Ti moves 2.28 Å", "top, eV": 1.68}, {"from": "B", "to": "C", "in which": "an atom of Ti moves 3.04 Å", "top, eV": 2.87}, {"from": "C", "to": "C", "in which": "the guest moves 2.68 Å", "top, eV": 1.19}, {"from": "C", "to": "B", "in which": "an atom of Ti moves 3.04 Å", "top, eV": 2.87}, {"from": "B", "to": "A", "in which": "an atom of Ti moves 2.28 Å", "top, eV": 1.68}, {"from": "A", "to": "A", "in which": "an atom of Ti moves 2.33 Å", "top, eV": 1.56}]}, "notes_on_the_results": {"doubts": ["A host atom's hop limits the path, and atoms can take wrong sites well under its top. Cycles with two host atoms on wrong sites weren't tried, so the barrier is an upper bound."]}, "run_times": ["r²SCAN relaxation of the perfect supercell, in our DFT code (144 atoms): 132 s on 16 vCPUs (AMD EPYC).", "r²SCAN single points at the full cutoff, on the fine mesh with a search for lower electronic states, and on the coarse mesh, in our DFT code, 2 runs (143 to 144 atoms): 1,320 to 3,251 s each on 32 vCPUs (AMD EPYC).", "single points in PBEsol, RPBE, optB86b-vdW, in our DFT code, 2 runs (143 to 144 atoms): 230 to 1,981 s each on 8 vCPUs (AMD EPYC).", "relaxations of a reference crystal or molecule in each functional, in our DFT code, 8 runs (2 to 16 atoms): 5 to 34 s each on 8 vCPUs (AMD EPYC, Intel Xeon 6975P-C).", "a search for forms and paths with the learned potential PET-OMat-S 1.0, which only proposes structures (143 atoms): 766 s on 8 vCPUs (AMD EPYC).", "a stretch of the search for the lowest path, which is many r²SCAN relaxations and elastic bands, in our DFT code (143 atoms): 212 s on one H100.", "r²SCAN single points at the full cutoff, on the fine mesh with a search for lower electronic states, and on the coarse mesh, in our DFT code, 7 runs (143 to 144 atoms): 73 to 139 s each on one H100.", "single points in PBEsol, RPBE, optB86b-vdW, in our DFT code, 2 runs (143 to 144 atoms): 17 to 149 s each on one H100.", "a search for single sites' forms with the learned potential PET-OMat-S 1.0, which only proposes structures, 2 runs (143 to 144 atoms): 96 to 348 s each on 4 vCPUs (AMD EPYC, Intel Xeon).", "r²SCAN relaxations of one site, in our DFT code, 2 runs (143 to 144 atoms): 333 to 1,267 s each on 8 vCPUs (AMD EPYC, Intel Xeon 6975P-C)."]}